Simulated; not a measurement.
{"title": "HF breaking the Si–N back bond (to *NH) of (*N)₂(*NH)SiF, with a second HF as the proton's relay, on amorphous Si₃N₄ with 4.3 NH₂ and 4.3 NH per nm², at site 2", "sort": "cleavage of a back bond", "process": "chemical etching, by neutral molecules or atoms in a vacuum, with no ions, light or solvent", "equation": "(*N)₂(*NH)SiF + HF(g) + HF(g) → (*N)₂SiF₂ + *NH₂ + HF(g)", "notation": "A star marks an atom that is bound to the rest of the solid, a dot a dangling bond, and (g) one molecule or atom in the gas.", "surface": "amorphous Si₃N₄ with 4.3 NH₂ and 4.3 NH per nm². On the reacting Si atom, F took the place of NH₂. The values are those of this slab's site 2 alone, and a glass's other sites can differ widely, even with the same formula.", "molecules": ["HF, hydrogen fluoride"], "series": [{"series": "A molecule breaks one of a surface atom's bonds (the etchant: HF; the surface: amorphous Si₃N₄ with 4.3 NH₂ and 4.3 NH per nm²; the site: 2; the bond: to *NH (a back bond); the atom's end groups: F; the atom's bonds to the solid: 3)", "what_changes": "the proton's relay", "here": "HF"}, {"series": "A molecule breaks one of a surface atom's bonds (the etchant: HF; the proton's relay: HF; the surface: amorphous Si₃N₄ with 4.3 NH₂ and 4.3 NH per nm²; the site: 2; the atom's end groups: F; the atom's bonds to the solid: 3; the kind of bond: one to the solid)", "what_changes": "the bond", "here": "to *NH (a back bond)"}, {"series": "A molecule breaks one of a surface atom's bonds (the etchant: HF; the proton's relay: HF; the surface: amorphous Si₃N₄ with 4.3 NH₂ and 4.3 NH per nm²; the site: 2; the bond: to *NH (a back bond); the atom's bonds to the solid: 3)", "what_changes": "the atom's end groups", "here": "F"}, {"series": "A molecule breaks one of a surface atom's bonds (the etchant: HF; the proton's relay: HF; the atom's end groups: F; the atom's bonds to the solid: 3; the kind of bond: one to the solid)", "what_changes": "the surface and its site, and where an atom has unlike bonds the one that breaks", "here": "amorphous Si₃N₄ with 4.3 NH₂ and 4.3 NH per nm²; site 2; (*N)₂(*NH)SiF; bond to *NH (a back bond)"}, {"series": "A molecule breaks one of a surface atom's bonds (the etchant: HF; the proton's relay: HF; the surface: amorphous Si₃N₄ with 4.3 NH₂ and 4.3 NH per nm²; the site: 2; the atom's end groups at first: F; the kind of bond: one to the solid; the earlier steps' gas: HF)", "what_changes": "the number of earlier steps on that atom, and where an atom has unlike bonds the one that breaks", "here": "0, (*N)₂(*NH)SiF, bond to *NH (a back bond)"}], "method": {"slab": "The slab was cut from a glass that learned NEP potentials quenched from the melt, and that r²SCAN+rVV10 relaxed to zero stress. Its lower part is held, and the cut bonds there are capped with H. The learned PET-MAD-S 1.6 annealed both the glass and the slab's top, and r²SCAN+rVV10 then chose among several forms. For this record DFT relaxed all but the 39 held atoms of the slab's 103 (Si₃₁N₄₅H₂₆F), in a periodic cell of 10.73 by 10.87 Å at 87° (1.16 nm²) that is 25 Å high. The cell's sides and the held atoms' places were set beforehand, with our DFT code, another plane-wave PAW code.", "dft": "Plane-wave PAW DFT in VASP 6.6.1, with a cutoff of 500 eV, the Γ point alone, Gaussian smearing of 0.01 eV and a dipole correction. Each gas is one molecule in a box, at the same cutoff. The PAW datasets are VASP's F_GW_new, H_GW, N_GW_new and Si, whose projectors are applied in real space on slabs. Structures were converged on r²SCAN+rVV10's own forces, to 0.03 eV/Å unless a doubt says otherwise, by our optimiser, in which a learned potential only chooses the next point. Each energy is then a single point from a fresh start, with its total moment held at a whole number. Where a closed shell on a slab had orbitals that polarise easily, or a narrow gap, a start with opposed moments was tried too, and a triplet if that won, if the gap was narrow or, in r²SCAN+rVV10, if one atom had filled and empty levels close together. A molecule with a small gap was tried at other total moments. Other methods began from r²SCAN+rVV10's moments, and on a slab kept an open shell's total. The lowest state is given, and that search can miss a lower one. The values in HSE06-D3(BJ), rev-vdW-DF2 and RPBE are such single points on r²SCAN+rVV10's structures, and not those methods' own minima or saddles. RPBE has no dispersion term, so can put a state that dispersion binds, as it does a large adsorbed molecule, far too high. Short launches in RPBE start each run, seed its spins, and print the charges of r²SCAN+rVV10's orbitals, which they then hold still. Their energies and forces, of which VASP can warn, aren't used. HSE06's exact exchange is on VASP's coarser grid (PRECFOCK = Fast), which by an estimate puts about 1% of such cases off by 0.02 to 0.05 eV, or over 10% of a small value.", "search": "Paths were searched with the potential PET-MAD (PET-MAD-S 1.6, learned from r²SCAN without spin), with D3(BJ) added. From 1 choice of reacting atoms it relaxed 153 poses with the bonds half made, tried to climb from 3 of them to saddles, and drove the bonds from 16 other starts, and found 17 paths, repeats included. 3 of the lowest paths were then tried in DFT. The record gives one that runs downhill from the gas if there is one, and otherwise the lowest, preferring those without side reactions. Each saddle has a negative curvature in DFT, and was followed down on both sides. A lower path, or another reaction altogether, may exist. Any barrier between the gas and the path's start wasn't searched for in DFT. Beside those counts, a second search from 22 new starts, with another learned potential, offered DFT two further paths. The path that is given came from it. The lowest product was also sought by a second search, from new starts. Adsorbed forms were then sought again, by 353 relaxations on PET-MAD, this time also keeping those in which a proton passes to a base. Some began on the nearby NH₂ groups, which was only tried for hydrogen halides. DFT relaxed 4 of the new forms, which gave the adsorbed complex.", "zero_point_terms": "They are harmonic, from the vibrations of 11 atoms at and around the reacting bonds, with all the others held. DFT's are from central differences of 0.03 Å, which soften the turning of an X–H, so that a free H₂'s or HF's reads up to about 200i cm⁻¹. "}, "known_errors": ["Where 17 saddles from the same search were set against experiments, mostly for small molecules on silicon and metals, r²SCAN+rVV10's energy from the gas was off by 0.38 eV on average (70% of their mean size), and too low in 16. Against seven measured activation energies of eliminations from silanes, halodisilanes and germanes in the gas, r²SCAN+rVV10 with zero-point terms was off by 0.18 eV on average (8%), and missed our mark on the changes between like reactions (0.28 eV off, or about 100% of their mean size). On those molecules ωB97M-V (7%) and CCSD(T) (5%) met our marks. The highest step of one atom's removal didn't predict the measured activation energies of eight whole etches of Si and SiO₂, and missed our mark. Three of those, all by halogens or their atoms, had a stage for which no path to a stable product was found, and the other five were off by 0.8 eV on average (about 80%). These checks, and any counts of repeated searches, are from calculations in our DFT code, another code. The quickest 26 of 28 steps that were searched afresh in both codes had the same sort of outcome, though in one a search found only a part of the path. Their r²SCAN+rVV10 barriers and other energies differed by a mean 0.018 eV (under 2%), and by at most 0.05 eV but for two reaction energies (0.13 and 0.28 eV), whose searches probably found different products. The other 2 weren't compared.", "In a random 44 steps with a whole barrier, a harder search from another seed moved that by a mean 0.04 eV (3%), and lowered no highest saddle by over 0.05 eV, but in two it found only a barrier 0.3 or 0.5 eV (5 or 48%) higher. Of eight with a partial or stray path, it lowered one by 1.05 eV (75% of those barriers' mean). Of 11 with no barrier, it gave a saddle in one. ", "Energies are electronic ones, extrapolated to no smearing, with no zero-point, thermal or entropy terms and no spin–orbit coupling. They hold for this slab and coverage, and the slab's size wasn't varied for this case.", "A lower adsorbed form may still lie nearby. "], "doubts": ["This is one patch of 1.2 nm² of one glass, whose sites differ from each other and from other patches'. Its top has tetrahedra that share an edge, which may be unusually reactive.", "Some of these results are doubtful; see the notes after them."], "reacting_bonds": {"mechanism_searched": "The reacting Si atom gains F, and the N atom from which it parts gains H. The proton goes by way of a second HF, which takes it and gives up one of its own.", "site_and_mechanism": "by a relay", "bonds_to_form": ["Si62–F104", "F106–H105", "N68–H107"], "bonds_to_break": ["F104–H105", "F106–H107", "Si62–N68"]}, "outcome": "Three saddles were found on the path. The step's largest rise is from the adsorbed complex to the products apart. Its path passes a lower adduct in which the bond stays as a dative one (intermediate 2, 1.28 eV below the product in r²SCAN+rVV10 with the relay still bound, and perhaps far less without it), and like steps that are written as additions stop at that adduct.", "values": [{"quantity": "barrier, for a later part of the step", "definition": "The energy of saddle 3 less that of the adsorbed complex. It's the path's largest rise from a minimum to a later saddle. The path itself starts 0.54 eV above the latter, and no barrier between those two was calculated.", "eV": {"r²SCAN+rVV10": 2.36, "HSE06-D3(BJ)": 2.43, "rev-vdW-DF2": 2.4, "RPBE": 2.52}, "agreement": "The slab's 3 methods with dispersion span 0.07 eV, or 3% of r²SCAN+rVV10's value.", "zero_point_term_to_add_eV": {"r²SCAN+rVV10": 0.02}}, {"quantity": "saddle's energy from the gas, for a later part of the step", "definition": "The energy of saddle 3 less that of the reactants apart. It's negative where the saddle lies below the gas's level.", "eV": {"r²SCAN+rVV10": 0.54, "HSE06-D3(BJ)": 0.78, "rev-vdW-DF2": 0.66, "RPBE": 1.46}, "agreement": "The slab's 3 methods with dispersion agree on the sign, and span 0.24 eV, or 44% of r²SCAN+rVV10's value. RPBE, without dispersion, has the same sign as r²SCAN+rVV10.", "zero_point_term_to_add_eV": {"r²SCAN+rVV10": 0.19}}, {"quantity": "reverse barrier, for a part of the step", "definition": "The energy of saddle 2 less that of intermediate 2. It's the largest such rise on the way back from the path's end.", "eV": {"r²SCAN+rVV10": 0.44, "HSE06-D3(BJ)": 0.43, "rev-vdW-DF2": 0.36, "RPBE": 0.34}, "agreement": "The slab's 3 methods with dispersion span 0.08 eV, or 18% of r²SCAN+rVV10's value.", "zero_point_term_to_add_eV": {"r²SCAN+rVV10": -0.04}}, {"quantity": "largest rise", "definition": "Each method's own largest rise from one state to a later one, between the reactants and the products, among the states that it calculated. In r²SCAN+rVV10 it's from the adsorbed complex to the products apart.", "eV": {"r²SCAN+rVV10": 2.97, "HSE06-D3(BJ)": 2.96, "rev-vdW-DF2": 2.93, "RPBE": 2.77}, "agreement": "The slab's 3 methods with dispersion span 0.04 eV, or 1% of r²SCAN+rVV10's value.", "zero_point_term_to_add_eV": {"r²SCAN+rVV10": -0.06}}, {"quantity": "adsorption energy", "definition": "The energy of the adsorbed complex less that of the reactants apart. It's negative where the gas binds, and includes a proton's move to a base. Only places near the reacting sites were searched.", "eV": {"r²SCAN+rVV10": -1.82, "HSE06-D3(BJ)": -1.65, "rev-vdW-DF2": -1.74, "RPBE": -1.06}, "agreement": "The slab's 3 methods with dispersion agree on the sign, and span 0.17 eV, or 9% of r²SCAN+rVV10's value. RPBE, without dispersion, has the same sign as r²SCAN+rVV10.", "zero_point_term_to_add_eV": {"r²SCAN+rVV10": 0.17}}, {"quantity": "reaction energy", "definition": "The energy of the products apart less that of the reactants apart. It's negative where the step releases energy. The surface after was relaxed from this path's end, and may not be in its lowest form.", "eV": {"r²SCAN+rVV10": 1.15, "HSE06-D3(BJ)": 1.31, "rev-vdW-DF2": 1.19, "RPBE": 1.71}, "agreement": "The slab's 3 methods with dispersion agree on the sign, and span 0.16 eV, or 14% of r²SCAN+rVV10's value. RPBE, without dispersion, has the same sign as r²SCAN+rVV10.", "zero_point_term_to_add_eV": {"r²SCAN+rVV10": 0.11}}, {"quantity": "reaction energy to the lowest product found", "definition": "The same equation's energy, to the lowest product of a separate search over sites and conformers, which a learned potential proposed and DFT relaxed. No path to that product was calculated. This case's series take this value. Its route or site: by a relay. In it Si62 is bonded to F104, F103, N48, N54 and N56; N68 is bonded to H107, H87 and Si46; F104 is bonded to Si62; H107 is bonded to N68. The lowest product also has N54–Si62 formed, which its energy includes.", "eV": {"r²SCAN+rVV10": 1.04, "HSE06-D3(BJ)": 1.23, "rev-vdW-DF2": 1.08, "RPBE": 1.63}, "agreement": "The slab's 3 methods with dispersion agree on the sign, and span 0.19 eV, or 18% of r²SCAN+rVV10's value. RPBE, without dispersion, has the same sign as r²SCAN+rVV10."}, {"quantity": "reaction energy before anything leaves", "definition": "The energy of the path's end less that of the reactants apart.", "eV": {"r²SCAN+rVV10": 0.41, "HSE06-D3(BJ)": 0.69, "rev-vdW-DF2": 0.53, "RPBE": 1.39}, "agreement": "The slab's 3 methods with dispersion agree on the sign, and span 0.28 eV, or 68% of r²SCAN+rVV10's value. RPBE, without dispersion, has the same sign as r²SCAN+rVV10.", "zero_point_term_to_add_eV": {"r²SCAN+rVV10": 0.21}}, {"quantity": "desorption energy of what leaves", "definition": "The energy of the products apart less that of the path's end. It includes the surface's relaxation afterwards, and no barrier to it was searched for.", "eV": {"r²SCAN+rVV10": 0.73, "HSE06-D3(BJ)": 0.62, "rev-vdW-DF2": 0.67, "RPBE": 0.32}, "agreement": "The slab's 3 methods with dispersion agree on the sign, and span 0.11 eV, or 15% of r²SCAN+rVV10's value. RPBE, without dispersion, has the same sign as r²SCAN+rVV10.", "zero_point_term_to_add_eV": {"r²SCAN+rVV10": -0.11}}], "rate_constants": {"about": "log₁₀ of rates in s⁻¹ over one saddle at one site, by harmonic transition-state theory. Each takes its method's energies, and r²SCAN+rVV10's quantum vibrations of the atoms that the zero-point terms cover, with those under 50 cm⁻¹ raised to that. The spread is that of the methods with dispersion. It isn't the whole error, since tunnelling, other paths, anharmonic motion and the other atoms' entropy are left out. None is given where a barrier is too low for the theory, or from a molecule that the method binds by under 3kT. They haven't been checked against measurements, and aren't rates of growth or etching.", "tables": [{"of": "From the adsorbed complex over saddle 3. That saddle is only a later part's, and an earlier one may lie higher. The products lie above this saddle, so the whole step can be far slower. ", "rates": [{"celsius": 25, "log10_per_second": {"r²SCAN+rVV10": -27.6, "HSE06-D3(BJ)": -28.9, "rev-vdW-DF2": -28.3, "RPBE": -30.3}, "spread_in_decades": 1.3}, {"celsius": 250, "log10_per_second": {"r²SCAN+rVV10": -10.1, "HSE06-D3(BJ)": -10.8, "rev-vdW-DF2": -10.4, "RPBE": -11.6}, "spread_in_decades": 0.7}, {"celsius": 600, "log10_per_second": {"r²SCAN+rVV10": -0.6, "HSE06-D3(BJ)": -1.1, "rev-vdW-DF2": -0.9, "RPBE": -1.6}, "spread_in_decades": 0.5}]}, {"of": "Backwards from intermediate 2 over saddle 2. The molecule can desorb instead, so this doesn't rank gases by how readily they react. That saddle is only a later part's, and an earlier one may lie higher.", "rates": [{"celsius": 25, "log10_per_second": {"r²SCAN+rVV10": 5.9, "HSE06-D3(BJ)": 6.1, "rev-vdW-DF2": 7.2, "RPBE": 7.5}, "spread_in_decades": 1.3}, {"celsius": 250, "log10_per_second": {"r²SCAN+rVV10": 8.9, "HSE06-D3(BJ)": 9.0, "rev-vdW-DF2": 9.6, "RPBE": 9.8}, "spread_in_decades": 0.7}, {"celsius": 600, "log10_per_second": {"r²SCAN+rVV10": 10.5, "HSE06-D3(BJ)": 10.6, "rev-vdW-DF2": 10.9, "RPBE": 11.1}, "spread_in_decades": 0.4}]}]}, "notes": ["In the adsorbed complex a proton is already shared or has passed to a base, and no other bond has changed. That is the lowest state found before the highest saddle."], "states": {"about": "All of these are r²SCAN+rVV10's, unless a key names another method. An atom's number is its place in the cell, and a bonded neighbour is any atom within about 1.3 times the sum of the covalent radii, which at a saddle can be a mere contact. Energies count from the surface before the step, with any arriving gas far away. An imaginary wavenumber is from DFT's curvature along a direction that the optimiser's model gave, so its size is roughly a lower limit. Stiff vibrations are the harmonic ones above 1300 cm⁻¹, of the atoms around the reacting bonds alone. A slab's gap and edges are those of the whole thin slab at its k-points, surface states and underside included, so they aren't the material's own. Where a molecule has no bound empty level, its LUMO is a state of its box. The dipole is the whole cell's, and is positive where its positive end is on top. Bader's charges are from VASP's smooth valence density, in basins that critic2 found, and in tests lay up to 0.23 e from those of our DFT code (about 6% of Si's, and 10% of H's). ", "in_order": [{"state": "the surface before the step", "is": "a minimum", "lengths_Å": {"Si62–N68": 1.7}, "stiff_vibrations_per_cm": [3568], "bonded_neighbours_Å": {"Si62": "F103 1.61, N68 1.70, N56 1.78, N48 1.82", "N68": "H87 1.01, Si62 1.70, Si46 1.72"}, "bader_charges_e": {"Si62": 3.11, "N68": -1.97}, "gap_eV": {"r²SCAN+rVV10": 3.86, "HSE06-D3(BJ)": 4.55}, "band_edges_from_the_vacuum_eV": {"r²SCAN+rVV10": {"highest_filled": -4.74, "lowest_empty": -0.89}, "HSE06-D3(BJ)": {"highest_filled": -5.4, "lowest_empty": -0.85}}, "dipole_e_Å": 0.33, "angles_deg": {"Si62–N68–Si46": 111}}, {"state": "the first arriving gas", "is": "a molecule of HF", "lengths_Å": {"F104–H105": 0.92}, "stiff_vibrations_per_cm": [4055], "bonded_neighbours_Å": {"F104": "H105 0.92", "H105": "F104 0.92"}, "bader_charges_e": {"F104": -0.77, "H105": 0.77}, "homo_lumo_gap_eV": {"r²SCAN+rVV10": 9.72, "HSE06-D3(BJ)": 10.73}}, {"state": "the second arriving gas", "is": "a molecule of HF", "lengths_Å": {"F106–H107": 0.92}, "stiff_vibrations_per_cm": [4055], "bonded_neighbours_Å": {"F106": "H107 0.92", "H107": "F106 0.92"}, "bader_charges_e": {"F106": -0.77, "H107": 0.77}, "homo_lumo_gap_eV": {"r²SCAN+rVV10": 9.72, "HSE06-D3(BJ)": 10.73}}, {"state": "the adsorbed complex", "is": "a minimum off the path, the lowest that was found before the step's heavy atoms react, which may lie at another site", "energy_eV": -1.82, "lengths_Å": {"F106–H105": 3.33, "F104–H105": 1.51, "F106–H107": 1.04, "H105–N91": 1.07, "F104–H89": 1.8}, "stiff_vibrations_per_cm": [1339, 1984, 2628, 3530], "bonded_neighbours_Å": {"H89": "N65 1.02", "N91": "H92 1.02, H93 1.06, H105 1.07, Si61 1.82", "F104": "H107 1.27", "H105": "N91 1.07", "F106": "H107 1.04", "H107": "F106 1.04, F104 1.27"}, "bader_charges_e": {"H89": 0.52, "N91": -1.61, "F104": -0.8, "H105": 0.59, "F106": -0.82, "H107": 0.74, "sum over the atoms from the gas": -0.29}, "gap_eV": {"r²SCAN+rVV10": 3.78, "HSE06-D3(BJ)": 4.69}, "dipole_e_Å": -0.21, "other_bonds_since_the_reactants": "N91–H105 and F104–H107 formed"}, {"state": "the path's start", "is": "a minimum", "energy_eV": -1.28, "lengths_Å": {"Si62–F104": 4.03, "F106–H105": 1.32, "N68–H107": 1.12, "F104–H105": 1.03, "F106–H107": 1.4, "Si62–N68": 1.77}}, {"state": "saddle 1", "is": "a saddle", "energy_eV": -1.27, "lengths_Å": {"Si62–F104": 3.82, "F106–H105": 1.15, "N68–H107": 1.06, "F104–H105": 1.15, "F106–H107": 1.65, "Si62–N68": 1.77}, "angles_deg": {"H105–F104–Si62": 76, "N68–Si62–F104": 37, "F104–H105–F106": 167, "H107–F106–H105": 84, "F106–H107–N68": 145, "Si62–N68–H107": 112}, "stiff_vibrations_per_cm": [1363, 1392, 1598, 2863, 3044], "bonded_neighbours_Å": {"Si62": "F103 1.60, N56 1.76, N68 1.77, N48 1.80", "N68": "H87 1.05, H107 1.06, Si62 1.77, Si46 1.81", "F104": "H105 1.15", "H105": "F106 1.15, F104 1.15", "F106": "H105 1.15", "H107": "N68 1.06"}, "bader_charges_e": {"Si62": 3.1, "N68": -1.88, "F104": -0.8, "H105": 0.73, "F106": -0.8, "H107": 0.56}, "gap_eV": {"r²SCAN+rVV10": 3.87, "HSE06-D3(BJ)": 4.79}, "dipole_e_Å": -0.43}, {"state": "intermediate 1", "is": "a minimum", "energy_eV": -1.29, "lengths_Å": {"Si62–F104": 3.63, "F106–H105": 1.01, "N68–H107": 1.03, "F104–H105": 1.37, "F106–H107": 2.02, "Si62–N68": 1.77}}, {"state": "saddle 2", "is": "a saddle", "energy_eV": -0.54, "lengths_Å": {"Si62–F104": 2.19, "F106–H105": 1.02, "N68–H107": 1.03, "F104–H105": 1.33, "F106–H107": 2.24, "Si62–N68": 1.8}, "angles_deg": {"H105–F104–Si62": 101, "N68–Si62–F104": 73, "F104–H105–F106": 166, "H107–F106–H105": 81, "F106–H107–N68": 114, "Si62–N68–H107": 111}, "stiff_vibrations_per_cm": [1552, 2310, 3318, 3372], "bonded_neighbours_Å": {"Si62": "F103 1.60, F104 2.19, N56 1.75, N68 1.80, N48 1.93", "N68": "H87 1.03, H107 1.03, Si62 1.80, Si46 1.81", "F104": "Si62 2.19", "H105": "F106 1.02", "F106": "H105 1.02", "H107": "N68 1.03"}, "bader_charges_e": {"Si62": 3.11, "N68": -1.78, "F104": -0.82, "H105": 0.76, "F106": -0.83, "H107": 0.52}, "gap_eV": {"r²SCAN+rVV10": 4.07, "HSE06-D3(BJ)": 4.93}, "dipole_e_Å": -0.23}, {"state": "intermediate 2", "is": "a minimum", "energy_eV": -0.98, "lengths_Å": {"Si62–F104": 1.75, "F106–H105": 0.97, "N68–H107": 1.03, "F104–H105": 1.46, "F106–H107": 3.51, "Si62–N68": 1.83}, "stiff_vibrations_per_cm": [1577, 3120, 3228, 3385], "bonded_neighbours_Å": {"Si62": "F103 1.63, F104 1.75, N56 1.79, N68 1.83, N48 2.07", "N68": "H87 1.02, H107 1.03, Si46 1.80, Si62 1.83", "F104": "Si62 1.75", "H105": "F106 0.97", "F106": "H105 0.97", "H107": "N68 1.03"}, "bader_charges_e": {"Si62": 3.14, "N68": -1.75, "F104": -0.85, "H105": 0.79, "F106": -0.83, "H107": 0.5}, "gap_eV": {"r²SCAN+rVV10": 4.04, "HSE06-D3(BJ)": 4.81}, "dipole_e_Å": 0.07}, {"state": "saddle 3", "is": "a saddle", "energy_eV": 0.54, "lengths_Å": {"Si62–F104": 1.65, "F106–H105": 0.94, "N68–H107": 1.01, "F104–H105": 1.77, "F106–H107": 3.2, "Si62–N68": 2.98}, "angles_deg": {"H105–F104–Si62": 128, "N68–Si62–F104": 59, "F104–H105–F106": 153, "H107–F106–H105": 26, "F106–H107–N68": 65, "Si62–N68–H107": 56}, "stiff_vibrations_per_cm": [1615, 3523, 3591, 3592], "bonded_neighbours_Å": {"Si62": "F104 1.65, F103 1.68, N48 1.87, N56 1.87, N54 2.09", "N68": "H107 1.01, H87 1.01, Si46 1.70", "F104": "Si62 1.65", "H105": "F106 0.94", "F106": "H105 0.94", "H107": "N68 1.01"}, "bader_charges_e": {"Si62": 3.11, "N68": -1.68, "F104": -0.86, "H105": 0.78, "F106": -0.81, "H107": 0.48}, "gap_eV": {"r²SCAN+rVV10": 3.71, "HSE06-D3(BJ)": 4.6}, "dipole_e_Å": -0.02, "other_bonds_since_the_reactants": "N54–Si62 formed"}, {"state": "the path's end", "is": "a minimum", "energy_eV": 0.41, "lengths_Å": {"Si62–F104": 1.62, "F106–H105": 1.0, "N68–H107": 1.01, "F104–H105": 2.4, "F106–H107": 2.92, "Si62–N68": 3.09}, "stiff_vibrations_per_cm": [1601, 2586, 3473, 3569], "bonded_neighbours_Å": {"Si62": "F104 1.62, F103 1.68, N48 1.88, N56 1.92, N54 2.01", "N68": "H107 1.01, H87 1.02, Si46 1.75", "F104": "Si62 1.62", "H105": "F106 1.00", "F106": "H105 1.00", "H107": "N68 1.01"}, "bader_charges_e": {"Si62": 3.12, "N68": -1.64, "F104": -0.85, "H105": 0.72, "F106": -0.8, "H107": 0.48}, "gap_eV": {"r²SCAN+rVV10": 3.72, "HSE06-D3(BJ)": 4.63}, "dipole_e_Å": -0.13, "other_bonds_since_the_reactants": "N54–Si62 formed"}, {"state": "the surface after the step", "is": "a minimum", "lengths_Å": {"Si62–F104": 1.65, "N68–H107": 1.0, "Si62–N68": 3.11}, "stiff_vibrations_per_cm": [1606, 3595, 3738], "bonded_neighbours_Å": {"Si62": "F104 1.65, F103 1.67, N48 1.86, N56 1.93, N54 1.98", "N68": "H107 1.00, H87 1.01, Si46 1.68", "F104": "Si62 1.65", "H107": "N68 1.00"}, "bader_charges_e": {"Si62": 3.12, "N68": -1.7, "F104": -0.85, "H107": 0.51}, "gap_eV": {"r²SCAN+rVV10": 3.69, "HSE06-D3(BJ)": 4.53}, "band_edges_from_the_vacuum_eV": {"r²SCAN+rVV10": {"highest_filled": -4.87, "lowest_empty": -1.18}, "HSE06-D3(BJ)": {"highest_filled": -5.53, "lowest_empty": -1.0}}, "dipole_e_Å": 0.17, "other_bonds_since_the_reactants": "N54–Si62 formed"}, {"state": "the leaving gas", "is": "a molecule of HF", "lengths_Å": {"F106–H105": 0.92}, "stiff_vibrations_per_cm": [4060], "bonded_neighbours_Å": {"H105": "F106 0.92", "F106": "H105 0.92"}, "bader_charges_e": {"H105": 0.78, "F106": -0.78}, "homo_lumo_gap_eV": {"r²SCAN+rVV10": 9.71, "HSE06-D3(BJ)": 10.73}}]}, "structures": {"about": "Positions in Å of the reacting groups and the atoms that hold them, with the vacuum along +z. The minima and saddles are r²SCAN+rVV10's. The slab is periodic in its plane, so two bonded atoms may be printed a cell apart.", "the path's start": "Si46 7.83 -0.55 11.47; N48 7.76 2.44 11.43; N54 4.61 3.79 11.67; N56 4.71 1.26 12.19; Si62 6.38 1.81 12.40; N68 7.26 0.37 12.91; H87 6.66 -0.30 13.42; F103 6.26 2.75 13.68; F104 6.79 -0.82 15.43; H105 7.63 -0.23 15.36; F106 8.60 0.58 14.99; H107 8.02 0.54 13.72", "saddle 1": "Si46 7.83 -0.56 11.47; N48 7.76 2.44 11.43; N54 4.62 3.79 11.67; N56 4.72 1.26 12.18; Si62 6.38 1.82 12.40; N68 7.29 0.38 12.91; H87 6.76 -0.27 13.55; F103 6.26 2.75 13.69; F104 6.70 -0.76 15.20; H105 7.65 -0.11 15.30; F106 8.55 0.58 15.16; H107 8.07 0.61 13.58", "saddle 2": "Si46 7.85 -0.56 11.43; N48 7.77 2.42 11.48; N54 4.60 3.82 11.64; N56 4.74 1.28 12.16; Si62 6.34 1.79 12.62; N68 7.41 0.36 12.92; H87 6.91 -0.28 13.54; F103 6.31 3.07 13.58; F104 5.74 0.92 14.54; H105 6.85 1.08 15.26; F106 7.81 1.17 15.59; H107 8.24 0.63 13.46", "saddle 3": "Si46 7.88 -0.49 11.50; N48 7.69 2.50 11.50; N54 4.59 3.77 11.75; N56 4.71 1.37 12.20; Si62 6.11 2.57 12.50; N68 7.82 0.19 13.06; H87 8.22 -0.46 13.72; F103 6.45 4.06 13.20; F104 6.26 1.96 14.03; H105 6.15 0.27 14.54; F106 5.85 -0.42 15.12; H107 8.04 1.12 13.37", "the path's end": "Si46 7.87 -0.50 11.50; N48 7.69 2.50 11.49; N54 4.57 3.77 11.77; N56 4.71 1.37 12.18; Si62 6.10 2.66 12.47; N68 7.80 0.17 13.12; H87 8.53 -0.32 13.64; F103 6.50 4.17 13.09; F104 6.26 2.09 13.98; H105 6.70 -0.27 14.14; F106 6.16 -0.62 14.90; H107 7.90 1.14 13.36"}, "notes_on_the_results": {"doubts": ["The path's start lies 0.54 eV above the adsorbed complex. No path up to it was converged, so a higher saddle may lie there.", "At the path's start F106–H107 parted already. No saddle was located for that, and one may lie higher."]}, "run_times": ["r²SCAN+rVV10 relaxation in VASP, with the learned potential PET-MAD choosing the steps (103 atoms): 428 s on 16 vCPUs (AMD EPYC).", "r²SCAN+rVV10 single point in VASP, after a rough start in RPBE, 23 runs (103 to 107 atoms): 149 to 279 s each on 32 vCPUs (AMD EPYC, Intel Xeon).", "search for the lowest product with the learned potential PET-MAD and D3(BJ), 2 runs (105 to 107 atoms): 783 to 798 s each on 16 vCPUs (AMD EPYC).", "search for the step's paths with the learned potential PET-MAD and D3(BJ) (107 atoms): 5,354 s on 16 vCPUs (AMD EPYC).", "starts for a second search with the learned potential PET-MAD and D3(BJ) (107 atoms): 455 s on 8 vCPUs (AMD EPYC).", "searches for saddles and their ends with a learned potential, and not DFT (107 atoms): 139 s on one shared H100.", "single points on a second search's paths with the learned potential PET-MAD and D3(BJ) (107 atoms): 327 s on 4 vCPUs (AMD EPYC).", "r²SCAN+rVV10 relaxation in VASP, with the learned potential PET-MAD choosing the steps, 18 runs (103 to 107 atoms): 194 to 921 s each on 32 vCPUs (AMD EPYC, Intel Xeon).", "r²SCAN+rVV10 relaxation of a molecule in VASP, with the learned potential PET-MAD choosing the steps, 2 runs (2 atoms): 41 to 112 s each on 8 vCPUs (AMD EPYC, Intel Xeon).", "r²SCAN+rVV10 single point of a molecule in VASP, after a rough start in RPBE, 2 runs (2 atoms): 81 to 94 s each on 8 vCPUs (AMD EPYC, Intel Xeon).", "r²SCAN+rVV10 search for saddles and their ends in VASP, with the learned potential PET-MAD choosing the steps (107 atoms): 6,863 s on 32 vCPUs (AMD EPYC).", "first guesses at the step's saddles with the learned potential PET-MAD and D3(BJ) (105 atoms): 419 s on 16 vCPUs (AMD EPYC).", "relaxations with a learned potential, and not DFT (105 atoms): 40 s on one shared H100.", "checks of the proposed structures with the learned potential PET-MAD and D3(BJ) (105 atoms): 41 s on 8 vCPUs (AMD EPYC).", "rev-vdW-DF2 single point in VASP, after a rough start in RPBE, 10 runs (103 to 107 atoms): 103 to 170 s each on 16 vCPUs (AMD EPYC, Intel Xeon).", "RPBE single point in VASP, after a rough start in RPBE, 10 runs (103 to 107 atoms): 98 to 147 s each on 16 vCPUs (AMD EPYC, Intel Xeon).", "HSE06-D3(BJ) single point in VASP, after a rough start in RPBE, 10 runs (103 to 107 atoms): 167 to 244 s each on 32 vCPUs (AMD EPYC, Intel Xeon).", "rev-vdW-DF2 single point of a molecule in VASP, after a rough start in RPBE, 2 runs (2 atoms): 34 to 35 s each on 8 vCPUs (AMD EPYC).", "RPBE single point of a molecule in VASP, after a rough start in RPBE, 2 runs (2 atoms): 12 to 20 s each on 8 vCPUs (AMD EPYC, Intel Xeon).", "HSE06-D3(BJ) single point of a molecule in VASP, after a rough start in RPBE, 2 runs (2 atoms): 30 to 31 s each on 8 vCPUs (AMD EPYC).", "r²SCAN+rVV10 force constants by finite differences in VASP, 9 runs (103 to 107 atoms): 2,208 to 3,850 s each on 32 vCPUs (AMD EPYC, Intel Xeon).", "r²SCAN+rVV10 force constants by finite differences in VASP, 2 runs (2 atoms): 263 to 301 s each on 8 vCPUs (AMD EPYC).", "search for adsorbed complexes with the learned potential PET-MAD and D3(BJ), 3 runs (107 atoms): 615 to 1,163 s each on 16 vCPUs (AMD EPYC, Intel Xeon)."]}